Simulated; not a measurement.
{"formula": "MnC2O4·3H2O", "space_group": "Pcca", "property": "refractive index and optical absorption", "method": {"name": "r²SCAN+U+rVV10 by independent particles, moved to HSE06's gap, without excitons, local fields, phonons or spin–orbit coupling", "program": "dft", "known_error": "We have no test on magnets, and in our tests on 54 other crystals with direct gaps over 1.2 eV, it missed the refractive index measured below the gap by 3% on average."}, "notes": ["In a magnet one shift for all transitions is crude, and those within an ion's own shell, which colour many such crystals, are missing. Local fields would lower the index and the absorption most for light polarised perpendicular to its chains.", "The onsets share the error of HSE06's gap. We have no test on such salts of divalent manganese, and in our tests on ten ionic halides without moments, to which it gave 4 to 6 eV, HSE06 was 1.1 to 2.6 eV narrower than the measured band gap.", "Coordinates of k are in the reciprocal axes of the conventional cell.", "The remaining notes are on the crystal's structure and ground state.", "In our tests on oxides of divalent Mn or Ni, the gap in r²SCAN with a U was mostly too narrow, by up to 1.8 eV.", "r²SCAN+U+rVV10 can choose the wrong magnetic order, or give one to a crystal that really has none."], "values": {"refractive_index_at_long_wavelengths": 1.54, "electronic_permittivity": 2.36, "refractive_index_at_589_nm": 1.55, "refractive_index_at_589_nm_by_polarisation": {"along a": 1.62, "along b": 1.51, "along c": 1.52}, "birefringence_at_long_wavelengths": 0.104, "birefringence_at_589_nm": 0.114, "abbe_number": 49, "onset_of_direct_absorption_at_1_per_μm_eV": 4.32, "onset_above_band_gap_eV": 0.05, "onset_of_direct_absorption_at_10_per_μm_eV": 5.85, "direct_absorption_at_589_nm_per_μm": 0, "efficiency_of_an_ideal_solar_cell_0.5_μm_thick_by_direct_absorption_percent": 0.0}, "structure": {"cell": {"a": 9.604, "b": 6.476, "c": 10.286}, "sites": [["Mn", "4d", 0.25, 0, 0.1509], ["H", "8f", 0.0282, 0.416, 0.1806], ["H", "8f", 0.1206, 0.318, 0.7893], ["H", "8f", 0.2439, 0.2279, 0.8779], ["C", "8f", 0.0181, 0.1082, 0.4732], ["O", "4c", 0, 0.512, 0.25], ["O", "8f", 0.0688, 0.1876, 0.1031], ["O", "8f", 0.1305, 0.1881, 0.5095], ["O", "8f", 0.1805, 0.1962, 0.8066]], "relaxed_in": "r²SCAN+U+rVV10 (U = 1.7 eV on Mn)", "starting_structure": "a measured one from the Crystallography Open Database"}, "ground_state": {"method": "r²SCAN+U+rVV10", "program": "dft", "energy_above_hull_meV_per_atom": 43, "magnetic_order": "antiferromagnetic"}, "notes_on_the_results": {"notes": ["Every transition is moved up by 1.23 eV, which makes the least direct gap 4.27 eV, as in HSE06. That is also its band gap.", "The transition across r²SCAN+U+rVV10's least direct gap, at the zone-boundary point k = (0, 0.5, 0), is forbidden or nearly so: its Kane energy 2|p|²/m is under 0.01 eV. The first transition at that point whose mean Kane energy is 1 eV or more lies 2.62 eV higher.", "The polarisations' onsets lie close together: their spread, from where one reaches 1 per μm to where all do, is 0.03 eV.", "Up to 11 eV, the mean ε₂, smoothed by 0.1 eV, has peaks of 0.82 at 6.0 eV, 1.5 at 7.5 eV, 2.3 at 9.5 eV and 2.1 at 10.6 eV.", "The remaining notes are on the crystal's structure and ground state.", "Its volume ends 6% smaller than in the measured structure from which it began. The calculation leaves out thermal and zero-point expansion."]}, "run_times": {"this_property": ["HSE06 single point with band energies (64 atoms, 12 k-points, bands at 6 k-points, spin-polarised): 1.7 min on 16 vCPUs (AMD EPYC).", "r²SCAN+U+rVV10 single point with independent-particle optics (64 atoms, 60 k-points, 30-point k-mesh for the optics, 317 bands, k·p interpolation between the k-points, spin-polarised): 3.1 min on 16 vCPUs (AMD EPYC).", "r²SCAN+U+rVV10 single point with independent-particle optics (64 atoms, 60 k-points, 1 k-point for the optics, 110 empty bands, spin-polarised): 2.5 min on 16 vCPUs (AMD EPYC).", "Together these used 2.0 vCPU-hours."]}}